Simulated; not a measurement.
{"formula": "Yb2Se3", "space_group": "Fddd", "property": "plasma frequency and Fermi velocity", "method": {"name": "r²SCAN+rVV10", "program": "The DFT code and BoltzTraP2 26.3.1", "known_error": "In our tests on 28 metals, its plasma frequencies missed the measured ones by 13% in the median and were mostly too high, most of all in the magnets Fe and FeSn, at 1.7 and 2.6 times the measured."}, "notes": ["BoltzTraP2 interpolated the bands from 1263 irreducible k-points. The sums over the Fermi surface are at 300 K, without spin–orbit coupling. The plasma frequency is Drude's, unscreened. All electrons are taken to have one mean free path λ, which isn't calculated. Correlations that make electrons heavier are left out.", "These are the figures of the magnetic order that is given, and can change much with that order.", "The remaining notes are on the crystal's structure and ground state.", "A real form can lie above another if it is made at high pressure or temperature. DFT can also misrank two forms, as r²SCAN puts rutile above anatase, and hcp Co above bcc.", "r²SCAN binds trivalent Yb too weakly, by about 0.6 eV for each Yb atom beyond its usual error, and divalent YbCl₂ by 0.4, in our tests against measurement. It also puts Yb's filled 4f levels too high, which narrows the gap of a compound of divalent Yb or closes it.", "r²SCAN+rVV10 can give a metal moments that are too large, or that the real one lacks, and can choose the wrong order."], "caution": "The crystal's structure or ground state is in some doubt; see the notes after the results.", "structure": {"origin_choice": 2, "cell": {"a": 8.013, "b": 11.293, "c": 24.292}, "sites": [["Yb", "16g", 0.125, 0.125, 0.0407], ["Yb", "16g", 0.125, 0.125, 0.3779], ["Se", "16e", 0.3679, 0.125, 0.125], ["Se", "32h", 0.1167, 0.3731, 0.2066]], "relaxed_in": "r²SCAN+rVV10", "starting_structure": "a measured one from the Crystallography Open Database"}, "values": {"plasma_frequency_eV": 0.99, "rms_fermi_velocity_1e5_m_per_s": 1.15, "resistivity_times_mean_free_path_1e-16_ohm_m2": 94.2, "lowest_plasma_frequency_eV": 0.76, "highest_plasma_frequency_eV": 1.32, "resistivity_times_mean_free_path_along_best_axis_1e-16_ohm_m2": 76.1, "resistivity_times_mean_free_path_along_worst_axis_1e-16_ohm_m2": 114}, "ground_state": {"method": "r²SCAN+rVV10", "program": "dft", "energy_above_hull_meV_per_atom": 93, "magnetic_order": "antiferromagnetic", "kind_of_order_is_decided_in_this_method": false}, "notes_on_the_results": {"notes": ["The plasma frequency is 1.32 eV along c, 0.78 along a and 0.76 along b, with a root mean square of 0.99. On their own k-mesh, these sums have 0.78 states per eV and atom at the Fermi level.", "The resistivity times λ is 76.1 × 10⁻¹⁶ Ω m² along c, 101 along b and 114 along a, with a harmonic mean of 94.2.", "The remaining notes are on the crystal's structure and ground state.", "Another structure of this formula, one built by analogy with a form of Dy₂Se₃, in space group Pnma, lies 18 meV per atom below the crystal.", "The magnetic order is undecided, since the lowest states are too close to rank with confidence.", "With an open 4f shell on Yb, the crystal may really have a gap: in our tests r²SCAN left none in NaYbS₂, to which HSE06 gave 2.2 eV.", "Spin–orbit coupling takes the ground state's density of states at the Fermi level from 0.72 to 0.96 per eV per atom. So large a change may come from a sharp peak, and is then unreliable."]}, "run_times": {"this_property": ["r²SCAN+rVV10 single point with band energies, 20 runs (20 atoms, 144 k-points, spin-polarised): from 2.3 min (bands at 30 k-points) to 6.4 min (bands at 210 k-points) on 16 vCPUs (AMD EPYC), summing to 88 min.", "BoltzTraP2, band interpolation and Boltzmann transport, 5 runs (20 atoms, 20 bands): from 4 s (30 irreducible k-points) to 13 s (1,263 irreducible k-points) on 4 vCPUs (AMD EPYC), summing to 32 s.", "Together these used 23 vCPU-hours."]}}